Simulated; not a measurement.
{"formula": "CaCuRhO4", "space_group": "Imma", "property": "magnetic ground state among collinear orders", "method": {"name": "r²SCAN", "program": "dft", "known_error": "On oxides and halides that come out as metals without a U in our tests, it told rightly whether a magnet has a net moment or is an antiferromagnet in 25 of 44, and gave moments to 32 of 38 that have no magnetic order. Its competing phases and elements may have used any of our builds. Put on one zero, their energies agreed within 0.13 meV per atom in nine of ten, but about one magnetic run in fifty ended in another state."}, "notes": ["The moments are spins alone, and a site's is that within a sphere whose radius is about 0.4 of its atom's shortest bond. That holds only a third to three quarters of a 4d or 5d ion's spin.", "A label such as O1 counts that element's sites, in the structure's order.", "The polarisation is averaged over about 0.1 eV.", "r²SCAN binds monovalent Cu in oxides too weakly against divalent Cu and the metal, by about 0.1 eV for each Cu atom in our test against measurement. So it makes Cu₂O unstable against CuO and Cu, though the real one is stable.", "Without a U, r²SCAN can turn an insulating oxide or halide with moments into a metal.", "r²SCAN can give a metal moments that are too large, or that the real one lacks, and can choose the wrong order."], "caution": "Some of these results are doubtful; see the notes after them.", "structure": {"cell": {"a": 6.063, "b": 6.454, "c": 8.726}, "sites": [["Ca", "4e", 0, 0.25, 0.6777], ["Cu", "4c", 0.25, 0.25, 0.25], ["Rh", "4a", 0, 0, 0], ["O", "8h", 0, 0.0664, 0.2223], ["O", "8i", 0.1989, 0.25, 0.9598]], "relaxed_in": "r²SCAN", "starting_structure": "a calculated one from the Alexandria database"}, "values": {"magnetic_order": "ferrimagnetic", "kind_of_order_is_decided_in_this_method": true, "net_moment_μB_per_formula_unit": 0.0, "site_moments_μB": {"Cu": 0.37, "Rh": -0.3, "O1": 0.05, "O2": -0.05}, "spin_polarisation_at_fermi_level_percent": 100, "whole_band_gap_of_the_insulating_spin_eV": 0.67, "list_of_orders": [{"order": "the ground state's order (spins opposed in none of the Cu–Cu pairs at 3.03 Å, all of the Cu–Rh pairs at 3.11 Å and none of the Cu–Cu pairs at 5.43 Å)", "energy_meV_per_magnetic_atom": 0}, {"order": "spins opposed in all of the Cu–Cu pairs at 3.03 Å, half of the Cu–Rh pairs at 3.11 Å and all of the Cu–Cu pairs at 5.43 Å", "energy_meV_per_magnetic_atom": 10.3}, {"order": "spins opposed in none of the Cu–Cu pairs at 3.03 Å, half of the Cu–Rh pairs at 3.11 Å and all of the Cu–Cu pairs at 5.43 Å", "energy_meV_per_magnetic_atom": 11.9}]}, "ground_state": {"method": "r²SCAN", "program": "dft", "energy_above_hull_meV_per_atom": 106}, "notes_on_the_results": {"notes": ["By their coarse meshes of k-points, the list's energies can be several meV off.", "Spins are parallel out to 3.03 Å, and opposed in all of the Cu–Rh pairs at 3.11 Å and in none of the Rh–Rh pairs at 3.23 Å.", "This is the lowest state found from 11 collinear starts. The list's distances and energies, per Cu or Rh atom, are from rougher runs with fewer k-points, on the structure relaxed from parallel spins. Some spins of a parallel start turned over by themselves, so there is no relaxed parallel state to compare with. The list leaves out further states, from +15.7 up.", "It is a half-metal, with its gap in the spin of the negative moments.", "The ground state leaves out spin–orbit coupling, which is strong on Rh, and can change or remove the moments, and with them the order and any gap."]}}